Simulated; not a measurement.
{"formula": "Cr3Ga", "space_group": "Pm-3n", "property": "plasma frequency and Fermi velocity", "method": {"name": "r²SCAN", "program": "The DFT code and BoltzTraP2 26.3.1", "known_error": "In our tests on 28 metals, its plasma frequencies missed the measured ones by 13% in the median and were mostly too high, most of all in the magnets Fe and FeSn, at 1.7 and 2.6 times the measured."}, "notes": ["BoltzTraP2 interpolated the bands from 512 irreducible k-points. The sums over the Fermi surface are at 300 K, without spin–orbit coupling, averaged over magnetic domains. The plasma frequency is Drude's, unscreened. All electrons are taken to have one mean free path λ, which isn't calculated. Correlations that make electrons heavier are left out.", "These are the figures of the magnetic order that is given, and can change much with that order.", "The remaining notes are on the crystal's structure and ground state.", "r²SCAN puts the magnetic metals Cr, Fe and Co too low in energy beside many of their compounds, so one that has been made can seem unstable, most of all where that element is among its competing phases.", "r²SCAN can give a metal moments that are too large, or that the real one lacks, and can choose the wrong order.", "r²SCAN's large moments on Cr made several metals' volumes over 5% too large in our tests."], "caution": "The crystal's structure or ground state is in some doubt; see the notes after the results.", "values": {"plasma_frequency_eV": 1.99, "rms_fermi_velocity_1e5_m_per_s": 2.29, "resistivity_times_mean_free_path_1e-16_ohm_m2": 30.2}, "structure": {"cell": {"a": 4.859}, "sites": [["Cr", "6c", 0.25, 0, 0.5], ["Ga", "2a", 0, 0, 0]], "relaxed_in": "r²SCAN", "starting_structure": "a measured one from the Crystallography Open Database"}, "ground_state": {"method": "r²SCAN", "program": "dft", "energy_above_hull_meV_per_atom": 66, "magnetic_order": "antiferromagnetic"}, "notes_on_the_results": {"notes": ["The remaining notes are on the crystal's structure and ground state.", "Its volume ends 14% larger than in the measured structure from which it began, which is beyond the usual error.", "In its magnetic order, a distortion strains the crystal by up to 0.2% and shifts atoms by up to 0.09 Å, which is averaged out in the structure that is given."]}, "run_times": {"this_property": ["r²SCAN single point with band energies, 5 runs (8 atoms, 686 k-points, spin-polarised): from 16 s (bands at 88 k-points) to 31 s (bands at 512 k-points) on 16 vCPUs (AMD EPYC), summing to 1.9 min.", "BoltzTraP2, band interpolation and Boltzmann transport, 3 runs (8 atoms, 8 bands): from 3 s (88 irreducible k-points) to 6 s (512 irreducible k-points) on 4 vCPUs (AMD EPYC), summing to 13 s.", "Together these used 31 vCPU-minutes."]}}